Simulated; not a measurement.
{"formula": "CaGaIrO6", "space_group": "P-31c", "property": "magnetic ground state among collinear orders", "method": {"name": "r²SCAN", "program": "The DFT code, and the DFT code for spin–orbit coupling, in r²SCAN's locally collinear form", "known_error": "On oxides and halides that come out as metals without a U in our tests, it told rightly whether a magnet has a net moment or is an antiferromagnet in 25 of 44, and gave moments to 32 of 38 that have no magnetic order. Its competing phases and elements may have used any of our builds. Put on one zero, their energies agreed within 0.13 meV per atom in nine of ten, but about one magnetic run in fifty ended in another state."}, "notes": ["The moments are spins alone, and a site's is that within a sphere whose radius is about 0.4 of its atom's shortest bond. That holds only a third to three quarters of a 4d or 5d ion's spin.", "The values with spin–orbit coupling rest on a further run, with no atom moved and the spins started along c. All the others leave it out.", "Without a U, r²SCAN can turn an insulating oxide or halide with moments into a metal.", "The magnetic orders were compared without spin–orbit coupling, which is strong on Ir, and can change which is lowest.", "r²SCAN can give a metal moments that are too large, or that the real one lacks, and can choose the wrong order."], "caution": "Some of these results are doubtful; see the notes after them.", "structure": {"cell": {"a": 5.109, "c": 9.971}, "sites": [["Ca", "2b", 0, 0, 0], ["Ga", "2c", "1/3", "2/3", 0.25], ["Ir", "2d", "2/3", "1/3", 0.25], ["O", "12i", 0.0109, 0.373, 0.6447]], "relaxed_in": "r²SCAN", "starting_structure": "a calculated one from the Alexandria database"}, "values": {"magnetic_order": "antiferromagnetic", "kind_of_order_is_decided_in_this_method": true, "net_moment_μB_per_formula_unit": 0.0, "site_moments_μB": {"Ir": [0.66, -0.66], "O": [0.15, -0.15, 0.11, -0.11, 0.03, -0.03]}, "with_spin_orbit": {"sizes_of_spin_moments_μB": {"Ir": 0.57, "O": {"from": 0.04, "to": 0.13}}}, "without_it_on_the_same_k_points": {"sizes_of_spin_moments_μB": {"Ir": 0.67, "O": {"from": 0.02, "to": 0.16}}}, "list_of_orders": [{"order": "spins opposed in 2/3 of the Ir–Ir pairs at 5.11 Å and 1/3 at 5.78 Å", "energy_meV_per_magnetic_atom": -12.2}, {"order": "the ground state's order (spins opposed in 2/3 of the Ir–Ir pairs at 5.11 Å and 2/3 at 5.78 Å)", "energy_meV_per_magnetic_atom": -11.9}, {"order": "spins opposed in 2/3 of the Ir–Ir pairs at 5.11 Å and half at 5.78 Å", "energy_meV_per_magnetic_atom": -11.7}, {"order": "parallel spins", "energy_meV_per_magnetic_atom": 0}]}, "ground_state": {"method": "r²SCAN", "program": "The DFT code, and the DFT code for spin–orbit coupling, in r²SCAN's locally collinear form", "energy_above_hull_meV_per_atom": 85}, "notes_on_the_results": {"notes": ["By their coarse meshes of k-points, the list's energies can be several meV off.", "Spins are opposed in 2/3 of the Ir–Ir pairs at 5.11 Å and in 2/3 at 5.79 Å. The spins form alternating (110) layers, 2.6 Å apart.", "This is the lowest state found from nine collinear starts. The list's distances and energies, per Ir, are from rougher runs with fewer k-points, on the structure relaxed from parallel spins. With the two compared states relaxed and with the full k-points, this state lies 20 meV per Ir below parallel spins. The order that is lowest in the list has no final run to set against this one, so the pattern of the opposed spins is in doubt. The list leaves out further states, from +10.2 up.", "In its magnetic order, a distortion strains the crystal by up to 0.6% and shifts atoms by up to 0.03 Å, which is averaged out in the structure that is given.", "The spins' common axis was held where it started, and another may be lower in energy.", "With spin–orbit coupling, Ir's spin density can point many ways within each atom, and r²SCAN has no unique form for that. The run with it takes the locally collinear form, which follows the spin's direction at each point. The gap and Ir's spin can depend strongly on that choice, and on the code. The projected form, which is the DFT code's default and takes only the spin along one axis, tends to give narrower gaps, and the multicollinear form wider ones. None is known to be the most accurate.", "The integral of the spin density's size, whatever its direction, is 1.57 μB per formula unit with the coupling and 1.75 without it."]}}